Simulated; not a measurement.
{"formula": "Ba3GeI2", "space_group": "Fddd", "property": "band gap", "method": {"name": "HSE06, without phonons or spin–orbit coupling, but for the values that name the coupling", "program": "dft", "known_error": "In our tests on 27 semiconductors to which it gave under 1 eV, HSE06 missed the measured gap by 0.2 eV on average."}, "notes": ["The change that spin–orbit coupling makes to the gap is from HSE06 made self-consistent with it.", "Coordinates of k are in the reciprocal axes of the conventional cell."], "caution": "The crystal's structure or ground state is in some doubt; see the notes after the results.", "values": {"band_gap_eV": 0.57, "gap_type": "direct", "valence_top_at": "Γ", "conduction_bottom_at": "Γ", "least_direct_gap_eV": 0.57, "band_gap_with_spin_orbit_eV": 0.57, "least_direct_gap_with_spin_orbit_eV": 0.57}, "structure": {"origin_choice": 2, "cell": {"a": 10.041, "b": 14.045, "c": 29.536}, "sites": [["Ba", "16e", 0.3351, 0.125, 0.125], ["Ba", "32h", 0.1101, 0.3572, 0.2157], ["Ge", "16g", 0.125, 0.125, 0.0408], ["I", "16g", 0.125, 0.125, 0.3789], ["I", "16g", 0.125, 0.125, 0.5479]], "relaxed_in": "r²SCAN+rVV10", "starting_structure": "a measured one from the Crystallography Open Database"}, "ground_state": {"method": "r²SCAN+rVV10", "program": "dft", "energy_above_hull_meV_per_atom": 0, "band_gap_eV": 0.29, "band_gap_with_spin_orbit_eV": 0.29, "magnetic_order": "none"}, "notes_on_the_results": {"notes": ["The conduction bands are as low at the zone-boundary point k = (0, 1, 0), to within 0.01 eV.", "The coupling changes the ground state's gap by at most a third, and on average narrows its direct gaps by under a third of the least one, so the bands are taken not to be inverted by it.", "The remaining notes are on the crystal's structure and ground state.", "The ground state's band edges weren't searched for again with spin–orbit coupling, so its gap with that may be too wide."]}, "run_times": {"this_property": ["HSE06 single point with band energies, 2 runs (24 atoms, 9 k-points): 44 s (bands at 6 k-points) and 47 s (bands at 4 k-points) on 32 vCPUs (AMD EPYC).", "HSE06+SOC single point with band energies, 2 runs (24 atoms, 9 k-points): 2.4 min (bands at 1 k-point) and 4.8 min (bands at 4 k-points) on 32 vCPUs (AMD EPYC).", "Together these used 4.6 vCPU-hours."]}}